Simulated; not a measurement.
{"title": "SiCl₂(g) → SiCl₂*, at a bare Si atom at a step's edge on otherwise H-covered 4H-SiC(000-1) with bilayer steps", "sort": "addition to dangling bonds", "process": "epitaxy on 4H-SiC from the vapour, or its doping, pretreatment or contamination", "equation": "SiCl₂(g) → SiCl₂*", "surface": "H-covered 4H-SiC(000-1) with bilayer steps: the face that ends in C, with a strip of the top bilayer, four zigzag chains wide, that runs along ⟨11-20⟩ and repeats every eight. The slab is two atomic layers thinner between the strips. The site is at the edge that ends in atoms with one dangling bond each. At the other edge, a top atom of Si is bonded to the lower terrace, and one of C bears two H. The terraces are far narrower than an off-axis wafer's, and only one of the polytype's two sorts of bilayer is on top. Each dangling bond bears H, except at the reacting site. The site is two neighbouring atoms of a step's edge (Si and Si), of which the first bears nothing and the second H. The step takes place at the first of those two atoms. What it costs to uncover a site isn't counted. In the equation, * marks a group on the surface.", "molecules": ["dichlorosilylene"], "series": [{"series": "addition to dangling bonds, as the face changes (reaction: SiCl₂(g) → SiCl₂*; crystal: 4H-SiC; cover of the other sites: H; other atom's group: H)", "what_changes": "the face", "here": "(000-1) with bilayer steps, at a bare Si atom at a step's edge"}, {"series": "addition to dangling bonds, as the reaction changes (crystal: 4H-SiC; face: (000-1) with bilayer steps; cover of the other sites: H; other atom's group: H; at a bare Si atom at a step's edge)", "what_changes": "the reaction", "here": "SiCl₂(g) → SiCl₂*"}], "method": {"slab": "The slab has 6 atomic layers, and was built at the bulk's r²SCAN+rVV10 lattice constants. Its lowest two layers are held, as is the underside's ending of H. The top's reconstruction and cover were chosen, and weren't tested against others. For this record DFT relaxed all but the 96 held atoms of the slab's 231 (Si₈₀C₈₀H₇₁), in a periodic cell of 12.30 by 21.30 Å at 90° (2.62 nm²) that is 25 Å high.", "dft": "Plane-wave PAW DFT in our DFT code, with a cutoff of 510 eV (around which the plane waves fade out), the single k-point (0.25, 0.25), Gaussian smearing of 0.02 eV and a dipole correction. Each gas is one molecule in a box, at the same cutoff. Structures were converged on r²SCAN+rVV10's own forces, to 0.03 eV/Å unless a doubt says otherwise, by our optimiser, in which a learned potential only chooses the next point. Each energy is then a single point with a search for lower electronic states, magnetic ones included. The values in HSE06-D3(BJ), rev-vdW-DF2, RPBE and ωB97M-V are such single points on r²SCAN+rVV10's structures, and not those methods' own minima or saddles. RPBE has no dispersion term, so can put a state that dispersion binds, as it does a large adsorbed molecule, far too high.", "search": "Paths were searched with the potential PET-MAD (PET-MAD-S 1.6, learned from r²SCAN without spin), with D3(BJ) added. From 1 choice of reacting atoms it relaxed 107 poses with the bonds half made, tried to climb from 17 of them to saddles, and drove the bonds from 10 other starts, and found 11 paths, repeats included. One of the lowest paths was then tried in DFT. A lower path, or another reaction altogether, may exist. Any barrier between the gas and the path's start wasn't searched for in DFT.", "clusters": "A value “on a cluster” is the slab's in ωB97M-V, plus the named method's less ωB97M-V's on C3H9Cl2Si2, which is cut from each structure around the reacting atoms, with H on its 7 cut bonds. A gas is its own cluster. Those runs are our DFT code's, all-electron and scalar-relativistic, with the functionals in x2c-TZVPPall with added diffuse functions, and with no counterpoise correction. CCSD(T) is on restricted Hartree–Fock orbitals, with a frozen core and frozen natural orbitals, in x2c-TZVPPall, and MP2 adds the step to x2c-QZVPPall with diffuse functions, without extrapolating. Whatever the cluster leaves out, such as most of a molecule's binding by dispersion, stays the hybrid's. As a test of the cut, the change from r²SCAN+rVV10 to ωB97M-V in the reaction energy differs by 0.09 eV between cluster and slab, or 5% of that value.", "zero_point_terms": "They are harmonic, from the vibrations of 9 atoms at and around the reacting bonds, with all the others held. Each is for r²SCAN+rVV10's own states, and needn't suit a method whose value is between others."}, "known_errors": ["This sort of step missed our check against measurements. Against the measured activation energy of acetylene's sticking on Si(001), with zero-point terms added and the lowest of our mechanisms, r²SCAN+rVV10 was 0.50 eV too low (311% of its size). On the same structures the error was 0.48 eV (302%) in HSE06-D3(BJ), 0.41 eV (255%) in rev-vdW-DF2, 0.01 eV (6%) in RPBE. An apparent activation energy of sticking is only a rough measure of the saddle's energy from the gas.", "In 94 random steps of this kind, a second search with two to four times the tries found a path more than 0.1 eV lower, or one with no barrier, in 6, where barriers averaged 1.0 eV. Six slower ones hadn't ended, and neither search can find a mechanism that wasn't among its routes.", "On our structures, mostly of non-metals, VASP's single points repeated 133 of r²SCAN+rVV10's barriers to 0.008 eV on average (1% of their mean size), and 159 reaction energies to 0.012 eV (1%). A finer k-mesh moved such values by under 0.01 eV on average (under 1%), and by 0.17 eV at most.", "Energies are electronic ones, extrapolated to no smearing, with no zero-point, thermal or entropy terms and no spin–orbit coupling. They hold for this slab and coverage, and the slab's size wasn't varied for this case."], "reacting_bonds": {"site_and_mechanism": "one Si atom bonds to the bare site", "bonds_to_form": ["Si232–Si19"]}, "outcome": "No barrier was found along this path. DFT followed it downhill to the reacted state. It starts 0.28 eV below the reactants apart, with the gas's nearest atom 3.2 Å from one of the surface's.", "values": [{"quantity": "barrier from the path's start to its end", "definition": "No saddle was found, in r²SCAN+rVV10. The other methods didn't test that.", "eV": {"r²SCAN+rVV10": 0.0}}, {"quantity": "reaction energy", "definition": "The energy of the path's end less that of the reactants apart. It's negative where the step releases energy. The product is the minimum in which this path ends, and may not be the lowest.", "eV": {"r²SCAN+rVV10": -1.95, "CCSD(T) on a cluster": -1.84, "HSE06-D3(BJ)": -2.23, "rev-vdW-DF2": -1.72, "RPBE": -1.03, "ωB97M-V": -1.79}, "agreement": "The slab's 4 methods with dispersion agree on the sign, and span 0.51 eV, or 26% of r²SCAN+rVV10's value. RPBE, without dispersion, has the same sign as r²SCAN+rVV10.", "zero_point_term_to_add_eV": {"r²SCAN+rVV10": 0.05}}], "states": {"about": "All of these are r²SCAN+rVV10's, unless a key names another method. An atom's number is its place in the cell, and a bonded neighbour is any atom within about 1.3 times the sum of the covalent radii, which at a saddle can be a mere contact. Energies count from the surface before the step, with any arriving gas far away. Stiff vibrations are the harmonic ones above 1300 cm⁻¹, of the atoms around the reacting bonds alone. Atoms' moments are Hirshfeld's. A slab's gap and edges are those of the whole thin slab at its k-points, surface states and underside included, so they aren't the material's own. Those points omit Γ, so they can overstate even the slab's gap, and serve only to compare states. Where a molecule has no bound empty level, its LUMO is a state of its box. The dipole is the whole cell's, and is positive where its positive end is on top.", "in_order": [{"state": "the surface before the step", "is": "a minimum", "stiff_vibrations_per_cm": [3015, 3015], "bonded_neighbours_Å": {"Si19": "C2 1.87, C3 1.87, C47 1.88"}, "bader_charges_e": {"Si19": 2.14}, "moments_muB": {"cell": 1.0, "Si19": 0.58}, "gap_eV": {"r²SCAN+rVV10": 1.86, "HSE06-D3(BJ)": 2.3}, "band_edges_from_the_vacuum_eV": {"r²SCAN+rVV10": {"highest_filled": -3.76, "lowest_empty": -1.9}, "HSE06-D3(BJ)": {"highest_filled": -4.06, "lowest_empty": -1.76}}, "dipole_e_Å": 2.49}, {"state": "the arriving gas", "is": "a molecule of SiCl₂", "bonded_neighbours_Å": {"Si232": "Cl233 2.08, Cl234 2.08"}, "bader_charges_e": {"Si232": 1.51}, "homo_lumo_gap_eV": {"r²SCAN+rVV10": 3.3, "HSE06-D3(BJ)": 4.12}}, {"state": "the path's start", "is": "no minimum, but the point from which DFT's free relaxation began, as the potential's search placed it", "energy_eV": -0.28, "lengths_Å": {"Si232–Si19": 4.05}}, {"state": "the path's end", "is": "a minimum", "energy_eV": -1.95, "lengths_Å": {"Si232–Si19": 2.44}, "stiff_vibrations_per_cm": [3014, 3028], "bonded_neighbours_Å": {"Si19": "C2 1.86, C3 1.87, C47 1.88, Si232 2.44", "Si232": "Cl233 2.09, Cl234 2.10, Si19 2.44"}, "bader_charges_e": {"Si19": 2.42, "Si232": 1.2, "sum over the atoms from the gas": -0.36}, "moments_muB": {"cell": 1.0, "Si232": 0.56}, "gap_eV": {"r²SCAN+rVV10": 1.67, "HSE06-D3(BJ)": 2.11}, "dipole_e_Å": 2.07}]}, "structures": {"about": "Positions in Å of the reacting groups and the atoms that hold them, with the vacuum along +z. The slab is periodic in its plane, so two bonded atoms may be printed a cell apart. The minima and saddles are r²SCAN+rVV10's.", "the path's start": "C2 4.60 9.73 13.13; C3 7.70 9.74 13.13; Si19 6.15 8.91 12.52; C47 6.15 8.88 10.64; Si232 6.40 7.87 16.42; Cl233 6.83 6.19 17.60; Cl234 4.52 8.41 17.21", "the path's end": "C2 4.60 9.73 13.13; C3 7.70 9.75 13.12; Si19 6.15 8.89 12.53; C47 6.15 8.86 10.65; Si232 6.45 6.86 13.85; Cl233 4.94 5.43 14.09; Cl234 6.65 7.67 15.77"}, "run_times": ["relaxations with the learned potential PET-MAD and D3(BJ) (231 atoms): 40 s on 8 vCPUs (Intel Xeon).", "search for the step's paths with the learned potential PET-MAD and D3(BJ) (234 atoms): 2,767 s on 16 vCPUs (AMD EPYC).", "r²SCAN+rVV10 relaxation in our DFT code, with the learned potential PET-MAD choosing the steps, 2 runs (231 to 234 atoms): 286 to 389 s each on 16 vCPUs (AMD EPYC).", "r²SCAN+rVV10 single point in our DFT code, with a search for lower electronic states, 4 runs (231 to 234 atoms): 204 to 470 s each on 16 vCPUs (AMD EPYC).", "r²SCAN+rVV10 relaxation of a molecule in our DFT code, with the learned potential PET-MAD choosing the steps (3 atoms): 15 s on 8 vCPUs (AMD EPYC).", "r²SCAN+rVV10 single point of a molecule in our DFT code, with a search for lower electronic states (3 atoms): 24 s on 8 vCPUs (AMD EPYC).", "r²SCAN+rVV10 search for saddles and their ends in our DFT code, with the learned potential PET-MAD choosing the steps (234 atoms): 1,263 s on 16 vCPUs (AMD EPYC).", "rev-vdW-DF2 single point of a molecule in our DFT code, with a search for lower electronic states (3 atoms): 11 s on 8 vCPUs (AMD EPYC).", "RPBE single point of a molecule in our DFT code, with a search for lower electronic states (3 atoms): 6 s on 8 vCPUs (AMD EPYC).", "HSE06-D3(BJ) single point of a molecule in our DFT code, with a search for lower electronic states (3 atoms): 16 s on 8 vCPUs (AMD EPYC).", "ωB97M-V single point of a molecule in our DFT code, with a search for lower electronic states (3 atoms): 31 s on 8 vCPUs (AMD EPYC).", "rev-vdW-DF2 single point in our DFT code, with a search for lower electronic states, 2 runs (231 to 234 atoms): 147 to 167 s each on 16 vCPUs (AMD EPYC).", "RPBE single point in our DFT code, with a search for lower electronic states, 2 runs (231 to 234 atoms): 104 to 109 s each on 16 vCPUs (AMD EPYC).", "HSE06-D3(BJ) single point in our DFT code, with a search for lower electronic states, 2 runs (231 to 234 atoms): 23 to 30 s each on one H200.", "ωB97M-V single point in our DFT code, with a search for lower electronic states, 2 runs (231 to 234 atoms): 92 to 113 s each on one H200.", "r²SCAN+rVV10 force constants by finite differences in our DFT code, 2 runs (231 to 234 atoms): 1,066 to 2,274 s each on 16 vCPUs (AMD EPYC).", "r²SCAN+rVV10 force constants by finite differences in our DFT code (3 atoms): 42 s on 8 vCPUs (AMD EPYC).", "single points of a molecule or a capped cluster in HSE06-D3(BJ), ωB97M-V, r²SCAN+rVV10, in a triple-zeta basis, in our DFT code, 3 runs (3 to 16 atoms): 6 to 23 s each on 8 vCPUs (AMD EPYC).", "CCSD(T) of a molecule or a capped cluster in a triple-zeta basis, with MP2 in a quadruple-zeta one, in our DFT code, 2 runs (3 to 13 atoms): 19 to 142 s each on 8 vCPUs (AMD EPYC, Intel Xeon).", "CCSD(T) of a molecule or a capped cluster in a triple-zeta basis, with MP2 in a quadruple-zeta one, in our DFT code (16 atoms): 115 s on 16 vCPUs (AMD EPYC)."]}